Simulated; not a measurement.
{"formula": "SrAgAsO4", "space_group": "Cmcm", "property": "surface energy and band edges", "of": {"face": "(1 1 2)", "termination": "O, with O at 1.08 Å beneath it as cut"}, "method": {"name": "r²SCAN on a slab, with HSE06 for the band edges that are marked so", "program": "dft", "known_error": "In our tests on ten faces, ionisation energies were on average 0.4 eV off in HSE06 and 0.8 in r²SCAN, and up to 1.1 and 1.7 too low (MgO), and seven faces' affinities 0.3 and 0.4 eV off on average, and up to 0.9 and 1.2; the surface energy is untested."}, "notes": ["The cut isn't flat, but goes round some atoms.", "The cut breaks 8.3 Sr–O (2.48 to 2.50 Å) and 5.6 Ag–O (2.31 Å) bonds per nm², for the two new faces together.", "The slab is bare and stoichiometric. A learned potential (PET-OMat) chose its cut and starting positions, from which r²SCAN relaxed it, with its middle held. A reconstruction may have been missed.", "The remaining notes are on the crystal's structure and ground state.", "r²SCAN puts Cu's and Ag's filled d levels too high, so such a compound's gap is typically 0.8 to 1.5 eV too narrow, and can close."], "caution": "Some of these results are doubtful; see the notes after them.", "values": {"surface_energy_J_per_m2": 0.54, "ionisation_energy_eV": 5.39, "electron_affinity_eV": 3.47, "ionisation_energy_hse06_eV": 6.24, "electron_affinity_hse06_eV": 3.11, "gap_at_face_eV": 1.93, "tensile_surface_stress_averaged_over_directions_N_per_m": 1.2, "outer_atoms_move_out_from_slab_middle_A": {"O": -0.74}}, "structure": {"cell": {"a": 6.1, "b": 9.677, "c": 7.206}, "sites": [["Ag", "4c", 0, 0.3146, 0.25], ["Sr", "4a", 0, 0, 0], ["As", "4c", 0, 0.647, 0.25], ["O", "8f", 0, 0.2521, 0.5593], ["O", "8g", 0.2231, 0.541, 0.25]], "relaxed_in": "r²SCAN", "starting_structure": "a calculated one, made by putting other elements into a structure from the Materials Project or the Crystallography Open Database and relaxing it with the learned potential PET-OMat", "slab": {"atoms": 84, "thickness_A": 17.7, "surface_cell": {"a": 5.72, "b": 12.61, "gamma": 93.6}}}, "ground_state": {"method": "r²SCAN", "program": "dft", "energy_above_hull_meV_per_atom": 37, "magnetic_order": "none"}, "notes_on_the_results": {"notes": ["Relaxing moves O atoms by up to 1.4 Å, so the values are of a face that has rearranged, and may no longer end as it was cut.", "The surface stress isn't converged with thickness: a thinner slab gives 1.4 N/m."]}, "run_times": {"this_property": ["The learned potential PET-OMat, first guess at the structure, which DFT may not use (14 atoms): 11 s on 4 vCPUs (AMD EPYC).", "The learned potential PET-OMat, screening and relaxations of candidate slabs, 4 runs (at most 128 atoms): from 1.7 min (1 face) to 17 min (13 faces) on 16 vCPUs (AMD EPYC), summing to 23 min.", "r²SCAN relaxation in a fixed cell, 4 runs (cell with vacuum): from 26 s (70 atoms, 9 k-points, 4 steps) to 89 s (84 atoms, 6 k-points, 7 steps) on 16 vCPUs (Intel Xeon), summing to 3.3 min.", "r²SCAN relaxation in a fixed cell (42 atoms, 9 k-points, cell with vacuum, 6 steps): 41 s on 4 vCPUs (AMD EPYC 9R45).", "r²SCAN single point, 6 runs: from 9 s (14 atoms, 60 k-points) to 85 s (56 atoms, 8 k-points, cell with vacuum) on 4 vCPUs (Intel Xeon), summing to 3.0 min.", "r²SCAN single point, 4 runs (cell with vacuum): from 25 s (70 atoms, 12 k-points) to 53 s (84 atoms, 8 k-points) on 16 vCPUs (Intel Xeon), summing to 2.4 min.", "r²SCAN single point with band energies, 2 runs (cell with vacuum): 76 s (70 atoms, 12 k-points, bands at 16 k-points) and 2.4 min (84 atoms, 8 k-points, bands at 22 k-points) on 16 vCPUs (Intel Xeon).", "r²SCAN single point with band energies, 2 runs (14 atoms, bands at 1 k-point): 8 s (48 k-points) and 8 s (45 k-points) on 4 vCPUs (Intel Xeon).", "HSE06 single point with band energies (14 atoms, 48 k-points, bands at 3 k-points): 27 s on 16 vCPUs (AMD EPYC).", "HSE06 single point, 2 runs (cell with vacuum): 55 s (42 atoms, 4 k-points) and 90 s (56 atoms, 3 k-points) on 16 vCPUs (Intel Xeon).", "Together these used 9.6 vCPU-hours.", "These runs were for 3 cuts of its faces together."]}}